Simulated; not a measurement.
{"formula": "Ca3ZnGe5O14", "space_group": "P321", "property": "spin–orbit splittings at the band edges", "method": {"name": "r²SCAN with spin–orbit coupling", "program": "dft", "known_error": "In our tests on 11 semiconductors with no atom heavier than tellurium, r²SCAN's split-off energies were typically 5% under the measured ones (in Carrier and Wei, arXiv:cond-mat/0403409), while its gaps are usually too narrow, and its spin splittings have had only one test against measurement (Sakano et al., arXiv:1205.3005)."}, "notes": ["The bands, and so the gap, were made self-consistent with spin–orbit coupling, with no atom moved.", "Coordinates of k are in the reciprocal axes of the conventional cell.", "The remaining notes are on the crystal's structure and ground state.", "The gap in r²SCAN is typically 20 to 30% too narrow, by our tests."], "structure": {"cell": {"a": 8.013, "c": 5.071}, "sites": [["Ca", "3e", 0.4138, 0, 0], ["Zn", "1a", 0, 0, 0], ["Ge", "2d", "1/3", "2/3", 0.5229], ["Ge", "3f", 0.7598, 0, 0.5], ["O", "2d", "1/3", "2/3", 0.1864], ["O", "6g", 0.0845, 0.2318, 0.258], ["O", "6g", 0.1434, 0.6797, 0.6848]], "relaxed_in": "r²SCAN", "starting_structure": "a calculated one from the Alexandria database"}, "values": {"r²SCAN_gap_without_the_coupling_eV": 3.26, "r²SCAN_gap_with_the_coupling_eV": 3.26, "valence_top_at": "near k = (0, 0, 0.17)", "conduction_bottom_at": "Γ", "valence_spin_splitting_meV": 6, "conduction_spin_splitting_meV": 0, "conduction_spin_splitting_coefficient_α_eV_Å": "under 0.05"}, "ground_state": {"method": "r²SCAN", "program": "dft", "energy_above_hull_meV_per_atom": 25, "magnetic_order": "none"}, "notes_on_the_results": {"notes": ["Without the coupling, neither edge is a threefold level that lies clear of the other bands, so no split-off energy is given.", "Spins at the valence edge: the band's two branches lie 5.8 meV apart. The edge is a valley away from the k-points at which time reversal makes them meet, so it has no linear coefficient.", "Spins at the conduction edge: the band's two branches lie within 1 meV of each other. Near Γ they have no splitting that is linear in k, or one with a coefficient under 0.05 eV Å."]}, "run_times": {"this_property": ["r²SCAN+SOC single point with band energies (23 atoms, 36 k-points, with a search for the band edges over many further k-points): 93 s on 16 vCPUs (AMD EPYC)."]}}